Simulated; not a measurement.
{"material": "amorphous SiO₂/largely crystalline HfO₂ with an oxide layer of Y, at 10.9×10¹⁴ cations/cm²", "family": "thinner and thicker dipole layers between amorphous silica and largely crystalline hafnia", "design": {"dopant": "Y", "codopant": null, "share": 50, "cations": 12}, "added_cations_1e14_per_cm2": {"Y": 10.88}, "method": "Learned potentials made this structure. NEP89 quenched the two films, and PET-MAD relaxed them, and then, with every mass set to 25 u, melted the middle of the stack at 5000 K, held it at 3200 K for 4.5 ps, cooled it to 1400 K in 9 ps and then to 100 K, and relaxed it. r²SCAN at 500 eV (PAW, Γ point, dipole correction) then relaxed it for up to 12 steps, towards 0.12 eV/Å. Atoms tagged 0 stayed where the potentials put them, and those tagged 2 moved as one body. The undoped stacks' and crystalline oxides' values were calculated beforehand in the DFT code, with the same PAW files. A threshold shift is the vacuum step of a blank, which is the same stack with a layer of HfO₂, less this stack's. The blank's layer has as many cations as this one. What HSE06 adds to the blank is taken from a blank with eight. No cell was tested for whether bonds still join the silica to the hafnia.", "check_against_measurements": "At this dose the method failed its check. With La, Al and Y, mean shifts from the blank were 0.37 V off, where predicting no shift gives 0.29, though the three came out in the measured order. From the stack with no layer, which wasn't the check's zero, they were 0.20 V off. The measured values were interpolated or scaled from other doses, and the other elements and quantities are unchecked at this one. Measured with Y alone, in other stacks: −0.14 V for 0.1 nm of its oxide, and −0.22 V for 0.7 nm (Zheng et al., IEEE Transactions on Electron Devices, 2022).", "limits": "There is no silicon channel, gate metal or fixed charge, and the layer was put at the interface by hand. The potentials have no explicit long-range electrostatics. PET-MAD's energies favour large dipoles more than r²SCAN's do, so it probably exaggerates differences between layers. The slab's free faces can set its gap. The melt's height is fixed by an assumed volume for each oxide, which the added thickness mostly repeats.", "note": "This is one small glass. Its step scatters from glass to glass by 0.6 to 1.2 V, depending on the layer, so only the mean of many is a prediction. A state's shares are as the DFT code divides it among the atoms, and another division would give other shares.", "zero_of_the_shifts": "The blank only adds HfO₂ to HfO₂, which should shift nothing, yet its vacuum step lies 0.41 ± 0.05 V from that of the stack with no layer, for an unknown cause. So the zero of these shifts is unsure by about that much, and those from the blank were mostly more negative than the measured ones.", "threshold_shift_of_all_cells_V": {"mean": -0.667, "standard_error": 0.079, "cells": 128, "mean_from_the_stack_with_no_layer": -0.257}, "r2SCAN": {"vacuum_step_hafnia_less_silica_eV": -0.998, "slab_gap_eV": 4.318, "highest_filled_state_shares": {"O": 0.95, "Si": 0.0, "Hf": 0.02, "Y": 0.02}, "lowest_empty_state_shares": {"O": 0.39, "Si": 0.0, "Hf": 0.61, "Y": 0.0}, "threshold_shift_V": 0.905, "largest_force_left_eV_per_angstrom": 1.092, "dopants": {"Y": {"effective_coordination_number": 5.19, "oxygen_bond_angstrom": 2.268, "share_of_its_oxygens_on_Si": 0.5, "share_of_its_oxygens_on_Hf": 0.39}}, "Si_O_Si_bridges": 40, "oxygens_on_one_Si": 16, "O_O_bonds": 0}, "HSE06_on_that_structure": {"vacuum_step_hafnia_less_silica_eV": -1.105, "slab_gap_eV": 5.332}, "structure_from_the_learned_potentials": {"cell_angstrom": [10.5, 10.5, 30.0], "elements": "O O O O Si O O Si O O O Si O O Si O O Si O O O O O O O O O O Si O Si O Si O O Si O Si O O O O Si O Si O O Si O O Si Si Si O O Si O O O O O Si Si O Si Si O Si Si Si O O O O O O O O O O O Hf Hf O Hf Hf O O O O O O O O O O O O O Hf O Hf O Hf O O O Hf O O O O Hf O O O O O Hf O Hf O Hf Hf Hf Hf Hf Hf Hf Hf O O O Hf Hf O O Hf O O O Hf O Hf Y Y O Y O Y O O Y O O O O O Y O O Y O Y O Y O Y Y O Y O O O", "tags": "101111010100111100110011010010011000100010010101010101110000000101001001112111112221212111222121222222121211122211112212112111112122122222221112111111111111111111111111111111", "positions_angstrom": [[1.236, 1.788, 9.801], [8.316, 8.392, 5.215], [8.393, 4.996, 11.941], [2.451, 0.922, 11.996], [2.539, 2.038, 10.801], [8.462, 7.653, 11.862], [6.318, 6.711, 5.036], [9.796, 2.999, 16.198], [1.421, 1.264, 5.29], [6.038, 0.569, 10.255], [6.534, 1.057, 5.715], [5.37, 5.598, 5.728], [3.982, 9.526, 9.935], [4.373, 5.248, 9.466], [8.788, 9.14, 11.19], [0.434, 5.397, 11.968], [9.181, 1.003, 5.356], [1.27, 0.757, 8.587], [8.03, 10.469, 11.746], [3.028, 9.706, 13.8], [0.269, 9.429, 5.491], [5.67, 9.144, 5.523], [6.346, 6.252, 10.859], [3.08, 7.485, 8.649], [2.613, 5.385, 7.331], [5.339, 3.944, 11.896], [7.86, 4.992, 7.893], [8.038, 2.604, 7.073], [5.01, 5.244, 11.015], [3.978, 0.631, 5.491], [2.709, 4.539, 5.947], [8.872, 6.291, 9.714], [2.604, 8.677, 9.642], [3.137, 3.019, 6.244], [5.168, 0.045, 7.788], [8.206, 8.943, 8.115], [1.445, 9.694, 9.12], [0.126, 0.5, 5.874], [1.202, 4.577, 5.355], [2.591, 0.856, 7.66], [2.559, 3.463, 11.47], [9.595, 8.329, 7.537], [6.825, 8.054, 5.798], [3.945, 6.106, 11.915], [2.78, 1.459, 6.159], [3.811, 1.648, 9.817], [8.992, 4.563, 5.553], [7.94, 6.273, 11.063], [10.44, 6.802, 5.563], [9.985, 2.878, 12.351], [10.389, 5.257, 6.036], [2.349, 0.655, 13.604], [3.793, 6.082, 8.172], [10.259, 9.477, 11.672], [9.686, 3.919, 9.913], [6.405, 0.248, 11.782], [3.939, 5.173, 5.059], [8.042, 10.459, 7.55], [7.034, 8.044, 7.427], [0.086, 0.824, 7.486], [4.993, 6.322, 7.129], [9.786, 8.22, 5.921], [7.77, 4.099, 6.543], [8.24, 8.995, 9.695], [9.235, 4.966, 8.762], [4.702, 0.369, 9.343], [6.305, 4.276, 5.884], [5.329, 0.082, 6.166], [9.819, 4.236, 11.556], [7.97, 1.132, 6.438], [10.423, 5.112, 7.67], [2.203, 8.086, 11.094], [9.786, 1.757, 19.424], [2.208, 5.686, 19.665], [5.746, 7.032, 24.909], [4.61, 7.01, 21.184], [8.711, 3.37, 17.374], [7.737, 5.41, 19.272], [9.843, 0.034, 21.318], [4.608, 1.586, 19.322], [8.509, 1.781, 23.147], [1.789, 8.778, 24.536], [4.375, 0.029, 23.436], [4.986, 8.079, 14.773], [9.623, 3.531, 23.436], [6.169, 5.339, 20.779], [5.787, 5.275, 22.953], [10.332, 4.73, 19.125], [4.626, 10.485, 21.342], [7.118, 0.092, 20.871], [8.188, 7.027, 24.962], [2.937, 0.028, 24.96], [3.26, 5.279, 23.148], [4.722, 3.558, 21.288], [0.496, 7.03, 24.908], [7.184, 3.526, 20.93], [5.746, 3.528, 24.911], [0.539, 8.777, 22.951], [2.937, 3.528, 24.964], [1.788, 5.278, 24.536], [8.188, 0.028, 24.96], [7.041, 8.777, 24.537], [10.184, 7.021, 20.988], [1.789, 1.776, 24.536], [0.286, 1.768, 16.648], [0.537, 5.279, 22.95], [3.119, 6.773, 17.265], [0.644, 8.957, 20.831], [2.275, 8.535, 19.727], [3.26, 1.78, 23.147], [8.511, 8.778, 23.147], [8.508, 5.279, 23.146], [8.84, 7.138, 19.272], [5.998, 3.425, 16.05], [1.908, 0.067, 21.192], [2.102, 1.484, 19.09], [8.188, 3.53, 24.963], [5.787, 1.77, 22.954], [3.659, 7.078, 19.298], [0.536, 1.77, 22.952], [7.174, 1.906, 16.808], [10.066, 9.184, 19.172], [7.04, 1.777, 24.538], [6.13, 8.744, 20.793], [8.557, 0.076, 19.39], [0.729, 5.057, 20.881], [5.984, 1.831, 20.779], [0.737, 1.722, 20.801], [4.374, 3.53, 23.44], [8.645, 3.517, 19.468], [2.937, 7.028, 24.961], [5.788, 8.776, 22.953], [9.828, 3.539, 21.311], [9.625, 0.029, 23.434], [7.04, 5.278, 24.538], [3.26, 8.778, 23.146], [0.497, 3.53, 24.906], [4.375, 7.03, 23.437], [5.747, 0.03, 24.909], [0.496, 0.029, 24.908], [7.206, 7.053, 21.127], [3.377, 10.436, 19.78], [4.757, 8.871, 19.221], [9.625, 7.029, 23.434], [5.175, 2.929, 13.934], [10.186, 10.123, 16.287], [7.191, 1.942, 18.942], [3.393, 3.497, 19.535], [7.547, 8.678, 19.214], [2.459, 4.919, 13.038], [3.175, 1.794, 14.462], [3.894, 4.599, 14.617], [6.519, 9.667, 14.59], [0.818, 0.563, 14.17], [8.714, 2.218, 15.202], [5.923, 0.698, 15.891], [1.985, 9.983, 16.649], [8.421, 0.254, 17.374], [3.019, 8.342, 15.614], [5.815, 9.364, 12.364], [4.924, 5.366, 19.06], [4.028, 8.165, 12.576], [8.742, 9.791, 14.638], [9.4, 1.053, 13.287], [0.23, 4.251, 15.833], [0.993, 5.538, 17.444], [2.94, 3.783, 17.381], [0.555, 7.571, 12.387], [2.4, 1.671, 16.699], [2.048, 7.126, 13.894], [4.558, 4.979, 16.598], [1.863, 3.402, 21.051], [9.92, 7.01, 17.63], [6.349, 1.245, 13.042]]}, "structure_after_r2SCAN": {"cell_angstrom": [10.5, 10.5, 30.0], "elements": "O O O O Si O O Si O O O Si O O Si O O Si O O O O O O O O O O Si O Si O Si O O Si O Si O O O O Si O Si O O Si O O Si Si Si O O Si O O O O O Si Si O Si Si O Si Si Si O O O O O O O O O O O Hf Hf O Hf Hf O O O O O O O O O O O O O Hf O Hf O Hf O O O Hf O O O O Hf O O O O O Hf O Hf O Hf Hf Hf Hf Hf Hf Hf Hf O O O Hf Hf O O Hf O O O Hf O Hf Y Y O Y O Y O O Y O O O O O Y O O Y O Y O Y O Y Y O Y O O O", "tags": "101111010100111100110011010010011000100010010101010101110000000101001001112111112221212111222121222222121211122211112212112111112122122222221112111111111111111111111111111111", "positions_angstrom": [[1.249, 1.903, 9.697], [8.316, 8.392, 5.215], [8.444, 5.008, 11.95], [2.066, 0.805, 11.802], [2.531, 1.974, 10.729], [8.61, 7.677, 11.853], [6.318, 6.711, 5.036], [9.988, 3.015, 15.249], [1.421, 1.264, 5.29], [6.175, 0.556, 10.115], [6.534, 1.057, 5.715], [5.37, 5.598, 5.728], [4.122, 9.431, 9.962], [4.46, 5.215, 9.369], [8.853, 9.174, 11.14], [0.439, 5.586, 11.836], [9.181, 1.003, 5.356], [1.27, 0.757, 8.587], [8.31, 10.697, 11.575], [3.781, 9.662, 13.244], [0.269, 9.429, 5.491], [5.67, 9.144, 5.523], [6.346, 6.361, 10.975], [3.08, 7.462, 8.701], [2.613, 5.385, 7.331], [5.598, 3.873, 11.516], [7.86, 4.992, 7.893], [8.038, 2.604, 7.073], [5.058, 5.192, 10.9], [3.978, 0.631, 5.491], [2.709, 4.539, 5.947], [8.831, 6.282, 9.699], [2.661, 8.667, 9.718], [3.137, 3.019, 6.244], [5.168, 0.045, 7.788], [8.206, 8.943, 8.115], [1.539, 9.729, 9.182], [0.126, 0.5, 5.874], [1.202, 4.577, 5.355], [2.591, 0.856, 7.66], [2.81, 3.321, 11.468], [9.595, 8.329, 7.537], [6.825, 8.054, 5.798], [3.937, 5.931, 11.803], [2.78, 1.459, 6.159], [3.83, 1.505, 9.856], [8.992, 4.563, 5.553], [7.988, 6.315, 11.096], [10.44, 6.802, 5.563], [10.419, 3.03, 12.285], [10.389, 5.257, 6.036], [2.641, 0.32, 13.282], [3.793, 6.082, 8.172], [10.382, 9.488, 11.451], [9.703, 3.93, 9.911], [6.653, 0.221, 11.605], [3.939, 5.173, 5.059], [8.042, 10.459, 7.55], [7.034, 8.044, 7.427], [0.086, 0.824, 7.486], [4.993, 6.322, 7.129], [9.786, 8.22, 5.921], [7.77, 4.099, 6.543], [8.18, 8.963, 9.697], [9.235, 4.966, 8.762], [4.782, 0.299, 9.345], [6.305, 4.276, 5.884], [5.329, 0.082, 6.166], [9.9, 4.332, 11.519], [7.97, 1.132, 6.438], [10.423, 5.112, 7.67], [2.36, 8.1, 11.196], [10.049, 2.073, 18.524], [2.463, 5.961, 18.926], [5.989, 7.31, 24.006], [4.91, 7.262, 20.37], [9.044, 3.498, 16.484], [7.9, 5.662, 18.269], [10.074, 0.32, 20.43], [4.806, 1.899, 18.384], [8.752, 2.058, 22.244], [2.032, 9.055, 23.633], [4.618, 0.306, 22.533], [5.273, 7.803, 14.437], [9.866, 3.808, 22.533], [6.42, 5.573, 19.901], [6.03, 5.553, 22.05], [10.456, 5.256, 18.19], [4.872, 10.747, 20.384], [7.362, 0.363, 20.021], [8.431, 7.304, 24.059], [3.179, 0.306, 24.057], [3.503, 5.556, 22.245], [4.978, 3.818, 20.423], [0.738, 7.308, 24.005], [7.422, 3.779, 19.992], [5.989, 3.806, 24.008], [0.782, 9.054, 22.048], [3.18, 3.806, 24.061], [2.031, 5.556, 23.633], [8.431, 0.305, 24.057], [7.284, 9.055, 23.634], [10.379, 7.334, 20.089], [2.032, 2.054, 23.633], [0.467, 1.681, 15.416], [0.78, 5.556, 22.046], [3.403, 7.005, 16.601], [0.91, 9.258, 19.955], [2.547, 8.727, 18.97], [3.502, 2.057, 22.244], [8.754, 9.055, 22.244], [8.751, 5.557, 22.243], [9.076, 7.307, 18.381], [6.107, 3.504, 15.372], [2.15, 0.369, 20.177], [2.279, 1.955, 18.276], [8.43, 3.807, 24.06], [6.03, 2.048, 22.051], [3.919, 7.321, 18.574], [0.779, 2.047, 22.049], [7.352, 2.019, 16.025], [10.454, 9.624, 18.242], [7.282, 2.054, 23.635], [6.392, 9.027, 19.9], [8.817, 0.395, 18.591], [0.905, 5.382, 19.981], [6.163, 2.061, 19.875], [0.98, 2.036, 19.923], [4.617, 3.807, 22.537], [8.896, 3.806, 18.551], [3.18, 7.306, 24.058], [6.03, 9.054, 22.05], [10.029, 3.852, 20.372], [9.868, 0.307, 22.532], [7.283, 5.556, 23.635], [3.502, 9.056, 22.243], [0.739, 3.808, 24.002], [4.618, 7.308, 22.534], [5.99, 0.307, 24.006], [0.739, 0.306, 24.005], [7.485, 7.28, 20.181], [3.571, 10.71, 18.682], [5.059, 9.059, 18.328], [9.868, 7.307, 22.531], [5.136, 2.908, 13.385], [10.385, 9.719, 15.929], [7.463, 2.149, 18.101], [3.58, 3.846, 18.745], [7.91, 8.948, 18.38], [2.154, 4.674, 12.956], [3.219, 1.643, 14.015], [3.864, 4.503, 14.153], [6.852, 9.528, 14.341], [1.32, -0.436, 13.981], [8.766, 2.302, 14.36], [6.142, 0.596, 15.513], [2.972, 10.4, 16.644], [8.712, 0.424, 16.552], [3.379, 8.661, 15.256], [6.397, 9.175, 12.048], [5.159, 5.588, 18.237], [4.61, 7.937, 12.182], [9.072, 9.636, 14.14], [10.05, 0.882, 12.985], [0.53, 4.241, 14.9], [1.295, 5.899, 16.363], [3.01, 4.213, 16.648], [0.664, 7.741, 12.531], [2.52, 2.097, 16.078], [1.776, 7.103, 14.304], [4.831, 5.314, 15.836], [2.048, 3.732, 20.249], [10.194, 7.573, 16.659], [6.235, 1.089, 12.859]]}, "run_times": ["melt and quench of 2 cells with the learned potential PET-MAD, 64 runs (174 atoms): 2,222 to 5,512 s each on 4 vCPUs (AMD EPYC, Intel Xeon).", "r²SCAN relaxation, 128 runs (174 atoms): 111 to 937 s each on 16 vCPUs (AMD EPYC, Intel Xeon).", "HSE06 single point, 4 runs (174 atoms): 446 to 554 s each on 16 vCPUs (AMD EPYC)."]}